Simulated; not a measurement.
{"formula": "Ta3WMo8", "space_group": "Immm", "property": "relaxed structure and formation energy", "method": {"name": "r²SCAN", "program": "dft", "known_error": "On alloys and other crystals with few anions or none in our tests, it missed measured formation enthalpies by 0.05 eV per atom and volumes by 1.5% on average. Its competing phases and elements may have used any of our builds. Put on one zero, their energies agreed within 0.13 meV per atom in nine of ten, but about one magnetic run in fifty ended in another state."}, "notes": ["A learned potential took the relaxation's first steps, and DFT finished it. No distortion of lower symmetry was looked for, except any that an order of spins or orbitals brings, so the crystal may be unstable against one.", "The values with spin–orbit coupling rest on a further run, with no atom moved. All the others leave it out.", "The hull is built from a list of measured and predicted phases of these elements, in the same method. Most of those were relaxed by a learned potential and then loosely by DFT, which in a few left the potential's cell as it was.", "In our tests the cohesive energies of 22 transition metals missed by 0.4 eV per atom on average, and a compound carries its elements' errors in proportion.", "The states at the Fermi level are averaged over about 0.1 eV.", "A label such as Ta1 counts that element's sites, in the structure's order.", "The formation energy is relative to bcc Ta, bcc W and bcc Mo.", "Our list of phases has no other structure of this formula, so none was compared."], "structure": {"cell": {"a": 4.498, "b": 9.01, "c": 9.57}, "sites": [["Ta", "2a", 0, 0, 0], ["Ta", "4h", 0, 0.2501, 0.5], ["W", "2d", 0.5, 0, 0.5], ["Mo", "4i", 0, 0, 0.332], ["Mo", "4j", 0.5, 0, 0.1708], ["Mo", "8l", 0, 0.2519, 0.1696]], "relaxed_in": "r²SCAN", "before_relaxation": {"source": "a guess, made by putting other elements into another crystal's structure, and relaxing or resizing it with learned potentials", "space_group": "Immm", "cell": {"a": 4.508, "b": 9.003, "c": 9.615}, "sites": [["Ta", "2a", 0, 0, 0], ["Ta", "4h", 0, 0.2495, 0.5], ["W", "2d", 0.5, 0, 0.5], ["Mo", "4i", 0, 0, 0.3311], ["Mo", "4j", 0.5, 0, 0.172], ["Mo", "8l", 0, 0.2522, 0.1711]]}}, "values": {"formation_energy_eV_per_atom": -0.144, "energy_above_hull_meV_per_atom": 0, "cohesive_energy_eV_per_atom": 6.55, "band_gap_eV": 0.0, "states_at_fermi_level_per_eV_per_atom": 0.44, "unenhanced_sommerfeld_coefficient_mJ_per_K2_per_mol_of_atoms": 1.03, "density_g_per_cm3": 12.8, "volume_Å3_per_atom": 16.16, "magnetic_order": "none", "formation_energy_with_spin_orbit_eV_per_atom": -0.146, "band_gap_with_spin_orbit_eV": 0.0, "states_at_fermi_level_with_spin_orbit_per_eV_per_atom": 0.44, "dimensions_of_bonding": 3, "is_polar": false, "nearest_neighbours_Å": {"Mo–Mo": 2.71, "W–Mo": 2.76, "Ta–Mo": 2.77}, "neighbours": {"Ta1": "10 Mo (4 at 2.78, 4 at 2.79 and 2 at 3.18 Å) and 4 Ta at 3.18 Å", "Ta2": "10 Mo (6 at 2.77, 2 at 2.78 and 2 at 3.16 Å), 2 Ta at 3.18 Å and 2 W at 3.18 Å", "W": "10 Mo (8 at 2.76 and 2 at 3.15 Å) and 4 Ta at 3.18 Å", "Mo1": "9 Mo (4 at 2.73 to 2.75 and 5 at 3.17 to 3.22 Å), 2 W at 2.76 Å and 3 Ta (2 at 2.77 and 1 at 3.18 Å)", "Mo2": "9 Mo (4 at 2.71 to 2.73 and 5 at 3.20 to 3.27 Å), 4 Ta at 2.78 Å and 1 W at 3.15 Å", "Mo3": "9 Mo (4 at 2.71 to 2.75 and 5 at 3.17 to 3.25 Å), 1 W at 2.76 Å and 4 Ta (2 at 2.77, 1 at 2.79 and 1 at 3.16 Å)"}, "lowest_mixture_of_other_formulas": [{"formula": "TaMo4", "space_group": "I4/mmm", "share_of_atoms": 0.417, "formation_energy_eV_per_atom": -0.115, "structure_is_from": "Alexandria"}, {"formula": "TaMo2", "space_group": "I4/mmm", "share_of_atoms": 0.333, "formation_energy_eV_per_atom": -0.182, "structure_is_from": "OQMD"}, {"formula": "Ta2W3Mo4", "space_group": "P-3m1", "share_of_atoms": 0.25, "formation_energy_eV_per_atom": -0.131, "structure_is_from": "Alexandria"}], "energy_above_that_mixture_meV_per_atom": -2}, "notes_on_the_results": {"notes": ["The relaxed crystal is itself among the listed phases, one built by analogy with a form of Ta₃VMo₈.", "No lower state came from starting with parallel spins."]}, "run_times": {"relaxation_and_ground_state": ["The learned potential PET-MAD, first guess at the structure, which DFT may not use (12 atoms): 13 s on 4 vCPUs (AMD EPYC).", "r²SCAN single point, 4 runs (12 atoms): from 8 s (160 k-points, light settings) to 24 s (160 k-points, spin-polarised, light settings) on 4 vCPUs (AMD EPYC), summing to 57 s.", "r²SCAN single point (12 atoms, 540 k-points): 14 s on 16 vCPUs (AMD EPYC).", "r²SCAN relaxation, 2 runs (12 atoms): 11 s (192 k-points, 6 steps) and 19 s (540 k-points, 5 steps) on 16 vCPUs (AMD EPYC).", "r²SCAN single point with band energies (12 atoms, 288 k-points, bands at 192 k-points): 16 s on 16 vCPUs (AMD EPYC).", "r²SCAN single point with density of states (12 atoms, 135 k-points, 1,080-point k-mesh for the density of states): 16 s on 16 vCPUs (AMD EPYC).", "r²SCAN+SOC single point with density of states (12 atoms, 135 k-points, 1,080-point k-mesh for the density of states): 38 s on 16 vCPUs (AMD EPYC).", "Together these used 35 vCPU-minutes."]}}